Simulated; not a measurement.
{"formula": "BaLaInS4", "space_group": "P2_1/m", "property": "infrared spectrum", "method": {"name": "r²SCAN+rVV10, from the harmonic vibrations at Γ and the Born charges, with the response to a field in r²SCAN", "program": "dft", "known_error": "In our tests of r²SCAN on 200 measured infrared and Raman lines of 41 crystals, half of the frequencies were within 1.6% and nine in ten within 7%, soft ones worst, but no intensity was compared with a measurement."}, "notes": ["By symmetry, the optical modes are 13Ag + 8Bg, seen in Raman spectra alone; and 7Au + 11Bu, seen in infrared spectra alone.", "Only a few kinds of bond are examined in naming a mode's motion, so it may also stretch others.", "The lines are at their harmonic, transverse frequencies, and a negative one is imaginary. Stability away from Γ wasn't calculated. Intensities are areas, averaged over directions and for a mole of the formula as it's written. A relative one has the largest as 100, and is null where symmetry forbids the line. Brackets give the direction of the field that is absorbed. Only the main shares of the kinetic energy are given.", "The remaining notes are on the crystal's structure and ground state.", "The gap in r²SCAN+rVV10 is typically 20 to 30% too narrow, by our tests."], "caution": "Some of these results are doubtful; see the notes after them.", "structure": {"cell": {"a": 6.905, "b": 6.819, "c": 8.552, "beta": 107.59}, "sites": [["Ba", "2e", 0.2498, 0.25, 0.0586], ["La", "2e", 0.2235, 0.25, 0.5563], ["In", "2e", 0.7625, 0.25, 0.6813], ["S", "2e", 0.5434, 0.25, 0.401], ["S", "2e", 0.5623, 0.25, 0.8685], ["S", "4f", 0.0138, 0.514, 0.7297]], "relaxed_in": "r²SCAN+rVV10", "starting_structure": "a calculated one from the Alexandria database"}, "values": {"infrared_active_lines": 18, "strongest_line_cm-1": null, "as_calculated_for_the_unstable_structure": {"strongest_line_cm-1": 183, "its_intensity_km_per_mol": 509, "total_intensity_km_per_mol": 2599, "highest_polar_longitudinal_frequency_cm-1": 381, "lines": [{"frequency_cm-1": -75, "symmetry": "Au (∥ b)", "relative_intensity": 38, "raman_active": false, "kinetic_energy": "S 88%"}, {"frequency_cm-1": 35, "symmetry": "Bg", "relative_intensity": null, "raman_active": true, "kinetic_energy": "Ba 41%, S 32%, La 27%"}, {"frequency_cm-1": 44, "symmetry": "Au (∥ b)", "relative_intensity": 4, "raman_active": false, "kinetic_energy": "Ba 66%, La 21%"}, {"frequency_cm-1": 53, "symmetry": "Bg", "relative_intensity": null, "raman_active": true, "kinetic_energy": "In 54%, La 21%"}, {"frequency_cm-1": 65, "symmetry": "Ag", "relative_intensity": null, "raman_active": true, "kinetic_energy": "Ba 64%, In 26%"}, {"frequency_cm-1": 71, "symmetry": "Bu (⊥ b)", "relative_intensity": 2, "raman_active": false, "kinetic_energy": "Ba 63%, La 26%"}, {"frequency_cm-1": 72, "symmetry": "Ag", "relative_intensity": null, "raman_active": true, "kinetic_energy": "Ba 42%, In 29%, La 17%"}, {"frequency_cm-1": 75, "symmetry": "Bg", "relative_intensity": null, "raman_active": true, "kinetic_energy": "Ba 35%, S 26%, In 24%"}, {"frequency_cm-1": 78, "symmetry": "Ag", "relative_intensity": null, "raman_active": true, "kinetic_energy": "La 54%, In 18%, Ba 16%"}, {"frequency_cm-1": 84, "symmetry": "Au (∥ b)", "relative_intensity": 0, "raman_active": false, "kinetic_energy": "In 48%, La 29%, S 22%"}, {"frequency_cm-1": 88, "symmetry": "Bg", "relative_intensity": null, "raman_active": true, "kinetic_energy": "S 78%"}, {"frequency_cm-1": 95, "symmetry": "Ag", "relative_intensity": null, "raman_active": true, "kinetic_energy": "La 53%, Ba 19%, In 16%"}, {"frequency_cm-1": 101, "symmetry": "Au (∥ b)", "relative_intensity": 2, "raman_active": false, "kinetic_energy": "S 85%", "motion": "turns InS₄ groups"}, {"frequency_cm-1": 108, "symmetry": "Bu (⊥ b)", "relative_intensity": 2, "raman_active": false, "kinetic_energy": "In 43%, La 35%"}, {"frequency_cm-1": 117, "symmetry": "Ag", "relative_intensity": null, "raman_active": true, "kinetic_energy": "Ba 42%, In 35%"}, {"frequency_cm-1": 120, "symmetry": "Bu (⊥ b)", "relative_intensity": 44, "raman_active": false, "kinetic_energy": "Ba 63%, S 19%"}, {"frequency_cm-1": 135, "symmetry": "Bu (⊥ b)", "relative_intensity": 20, "raman_active": false, "kinetic_energy": "La 42%, In 36%, S 15%"}, {"frequency_cm-1": 138, "symmetry": "Bg", "relative_intensity": null, "raman_active": true, "kinetic_energy": "S 84%"}, {"frequency_cm-1": 141, "symmetry": "Ag", "relative_intensity": null, "raman_active": true, "kinetic_energy": "La 36%, S 29%, In 24%"}, {"frequency_cm-1": 147, "symmetry": "Au (∥ b)", "relative_intensity": 0, "raman_active": false, "kinetic_energy": "S 99%", "motion": "bends InS₄ groups"}, {"frequency_cm-1": 156, "symmetry": "Ag", "relative_intensity": null, "raman_active": true, "kinetic_energy": "S 81%", "motion": "turns InS₄ groups"}, {"frequency_cm-1": 158, "symmetry": "Bu (⊥ b)", "relative_intensity": 29, "raman_active": false, "kinetic_energy": "S 94%", "motion": "turns InS₄ groups"}, {"frequency_cm-1": 176, "symmetry": "Au (∥ b)", "relative_intensity": 58, "raman_active": false, "kinetic_energy": "S 87%", "motion": "turns InS₄ groups"}, {"frequency_cm-1": 177, "symmetry": "Bg", "relative_intensity": null, "raman_active": true, "kinetic_energy": "S 99%", "motion": "stretches La–S"}, {"frequency_cm-1": 183, "symmetry": "Bu (⊥ b)", "relative_intensity": 100, "raman_active": false, "kinetic_energy": "S 82%", "motion": "bends InS₄ groups"}, {"frequency_cm-1": 184, "symmetry": "Bg", "relative_intensity": null, "raman_active": true, "kinetic_energy": "S 90%", "motion": "bends InS₄ groups"}, {"frequency_cm-1": 193, "symmetry": "Ag", "relative_intensity": null, "raman_active": true, "kinetic_energy": "S 89%", "motion": "bends InS₄ groups"}, {"frequency_cm-1": 201, "symmetry": "Bu (⊥ b)", "relative_intensity": 60, "raman_active": false, "kinetic_energy": "S 64%, La 29%", "motion": "bends InS₄ groups"}, {"frequency_cm-1": 225, "symmetry": "Ag", "relative_intensity": null, "raman_active": true, "kinetic_energy": "S 89%", "motion": "bends InS₄ groups"}, {"frequency_cm-1": 232, "symmetry": "Ag", "relative_intensity": null, "raman_active": true, "kinetic_energy": "S 91%", "motion": "bends InS₄ groups"}, {"frequency_cm-1": 257, "symmetry": "Bu (⊥ b)", "relative_intensity": 16, "raman_active": false, "kinetic_energy": "S 94%", "motion": "bends InS₄ groups"}, {"frequency_cm-1": 301, "symmetry": "Au (∥ b)", "relative_intensity": 37, "raman_active": false, "kinetic_energy": "S 81%, In 19%", "motion": "stretches In–S antisymmetrically"}, {"frequency_cm-1": 303, "symmetry": "Bg", "relative_intensity": null, "raman_active": true, "kinetic_energy": "S 80%, In 19%", "motion": "stretches In–S antisymmetrically"}, {"frequency_cm-1": 343, "symmetry": "Bu (⊥ b)", "relative_intensity": 61, "raman_active": false, "kinetic_energy": "S 84%, In 16%", "motion": "stretches In–S antisymmetrically"}, {"frequency_cm-1": 348, "symmetry": "Ag", "relative_intensity": null, "raman_active": true, "kinetic_energy": "S 87%", "motion": "stretches In–S"}, {"frequency_cm-1": 349, "symmetry": "Ag", "relative_intensity": null, "raman_active": true, "kinetic_energy": "S 89%", "motion": "stretches In–S"}, {"frequency_cm-1": 353, "symmetry": "Bu (⊥ b)", "relative_intensity": 7, "raman_active": false, "kinetic_energy": "S 92%", "motion": "stretches In–S"}, {"frequency_cm-1": 359, "symmetry": "Ag", "relative_intensity": null, "raman_active": true, "kinetic_energy": "S 88%", "motion": "stretches In–S"}, {"frequency_cm-1": 365, "symmetry": "Bu (⊥ b)", "relative_intensity": 30, "raman_active": false, "kinetic_energy": "S 88%", "motion": "stretches In–S antisymmetrically"}]}}, "ground_state": {"method": "r²SCAN+rVV10", "program": "dft", "energy_above_hull_meV_per_atom": 88, "magnetic_order": "none"}, "notes_on_the_results": {"notes": ["No line or strength counts as a value, since the structure is unstable.", "The Born charges, as means over directions and each element's atoms, are 2.94 for Ba, 3.77 for La, 2.38 for In and −2.27 for S. A line's dipole needn't follow from the mean Born charges, since their principal values run from 2.38 to 3.91 for Ba and from −2.96 to −1.62 for S.", "An imaginary frequency means that in r²SCAN+rVV10 the crystal would distort along that vibration. Moving the atoms along the vibration at 75i cm⁻¹ would lower the space group to P2_1."]}, "run_times": {"this_property": ["r²SCAN+rVV10 finite-difference Γ-point phonons with their ground state (14 atoms, 40 k-points): 3.1 min on 16 vCPUs (Intel Xeon).", "r²SCAN DFPT permittivity and Born charges with their ground state (14 atoms, 40 k-points, further k-points of its own for the field's response): 2.6 min on 16 vCPUs (Intel Xeon).", "Together these used 92 vCPU-minutes."]}}